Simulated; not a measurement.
{"formula": "AgIn2AsS2", "space_group": "I-4m2", "property": "band gap", "method": {"name": "HSE06, without phonons or spin–orbit coupling, but for the values that name the coupling", "program": "dft", "known_error": "In our tests on 80 compounds of Cu or Ag, HSE06 missed the measured gap by 0.35 eV on average, and was usually too narrow."}, "notes": ["The change that spin–orbit coupling makes to the gap is from HSE06 made self-consistent with it."], "structure": {"cell": {"a": 4.152, "c": 17.769}, "sites": [["Ag", "2a", 0, 0, 0], ["In", "4e", 0, 0, 0.3378], ["As", "2c", 0, 0.5, 0.25], ["S", "4f", 0, 0.5, 0.5826]], "relaxed_in": "r²SCAN+rVV10", "starting_structure": "a calculated one, made by putting other elements into a structure from the Materials Project or the Crystallography Open Database and relaxing it with the learned potential PET-OMat"}, "values": {"band_gap_eV": 0.8, "gap_type": "direct", "valence_top_at": "Γ", "conduction_bottom_at": "Γ", "least_direct_gap_eV": 0.8, "band_gap_with_spin_orbit_eV": 0.77, "least_direct_gap_with_spin_orbit_eV": 0.77}, "ground_state": {"method": "r²SCAN+rVV10", "program": "dft", "energy_above_hull_meV_per_atom": 54, "band_gap_eV": 0.24, "magnetic_order": "none"}, "run_times": {"this_property": ["HSE06 single point, 2 runs (6 atoms, 147 k-points): 28 to 32 s each on 16 vCPUs (AMD EPYC).", "HSE06 single point with band energies (6 atoms, 147 k-points, bands at 3 k-points): 76 s on 16 vCPUs (Intel Xeon).", "r²SCAN+SOC single point with band energies (6 atoms, 72 k-points, with a search for the band edges): 41 s on 16 vCPUs (AMD EPYC).", "HSE06+SOC single point (6 atoms, 147 k-points): 5.5 min on 16 vCPUs (Intel Xeon).", "HSE06+SOC single point with band energies (6 atoms, 147 k-points, bands at 3 k-points): 6.2 min on 16 vCPUs (AMD EPYC).", "r²SCAN single point, 2 runs (6 atoms): 4 s (64 k-points) and 5 s (243 k-points) on 4 vCPUs (AMD EPYC).", "r²SCAN single point with band energies, 3 runs (6 atoms, 144 k-points): from 6 s (bands at 3 k-points) to 16 s (bands at 87 k-points) on 4 vCPUs (AMD EPYC), summing to 28 s.", "Together these used 4.0 vCPU-hours."]}}